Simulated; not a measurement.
{"formula": "Zn3P2S8", "space_group": "P-4n2", "property": "relaxed structure and ground state", "method": {"name": "RPBE", "program": "dft", "in_general": "The crystal is relaxed with density functional theory in a plane-wave PAW code, using RPBE, a GGA functional, with spin. DFT starts from a learned potential's guess (PET-MAD or PET-OMat) where that lies near the starting structure, and from the starting structure too where the guess goes far. A few collinear magnetic orders are tried wherever a moment survives, and the relaxation keeps the starting symmetry unless such an order lowers it. All this is at 0 K, for perfectly ordered crystals, without zero-point energy, spin–orbit coupling, a Hubbard U or long-range dispersion forces."}, "values": {"volume_Å3_per_atom": 23.48, "density_g_per_cm3": 2.8, "formation_energy_eV_per_atom": -0.422, "band_gap_eV": 2.3, "least_direct_gap_eV": 2.3, "magnetic_order": "none"}, "structure": {"cell": {"a": 8.104, "c": 9.297}, "sites": [["Zn", "2a", 0, 0, 0], ["Zn", "4h", 0, 0.5, 0.0164], ["P", "4f", 0.2407, 0.2593, 0.25], ["S", "8i", 0.0305, 0.7501, 0.8623], ["S", "8i", 0.0355, 0.2408, 0.3754]], "relaxed_in": "RPBE", "starting_structure": "a measured one from the Crystallography Open Database", "before_relaxation": {"space_group": "P-4n2", "cell": {"a": 7.823, "c": 9.053}, "sites": [["Zn", "2a", 0, 0, 0], ["Zn", "4h", 0, 0.5, 0.0191], ["P", "4f", 0.2446, 0.2554, 0.25], ["S", "8i", 0.0216, 0.747, 0.8615], ["S", "8i", 0.0325, 0.234, 0.374]]}}, "measured": ["Measured at an unlisted temperature: a = 7.823 Å and c = 9.053 Å (Jörgens et al., Zeitschrift für anorganische und allgemeine Chemie 628, 1765, 2002; COD 1531661). The relaxed volume is 10.2% larger. In the measured cell, the relaxed fractional coordinates put every atom within 0.08 Å of its measured place."], "notes_on_the_results": {"notes": ["Relaxed Zn₃P₂S₈: space group P-4n2, 26 atoms in the primitive cell, 23.48 Å³ per atom, 2.80 g/cm³", "Neighbours: Zn1 has 4 S at 2.41 Å [ZnS₄ tetrahedron, angles 106 to 116°]. Zn2 has 4 S (2 at 2.35 and 2 at 2.49 Å) [ZnS₄ tetrahedron, angles 104 to 129°]. P has 4 S (2 at 2.04 and 2 at 2.13 Å). S1 has 1 P at 2.13 Å and 2 Zn at 2.41 and 2.49 Å. S2 has 1 P at 2.04 Å and 1 Zn at 2.35 Å (P–S–Zn 106°).", "Formation energy: −0.422 eV per atom, from hcp Zn (space group P6_3/mmc), black P (space group Cmce; measured enthalpies usually start from red P or else from white P, which lies higher) and orthorhombic S₈ (space group Fddd).", "Magnetism: no moments survive from a start with parallel spins.", "Band gap (RPBE): 2.30 eV, direct, at Γ."]}, "run_times": {"this_calculation": ["The learned potential PET-MAD, first guess at the structure, which DFT may not use (26 atoms): 10 s on 4 vCPUs (AMD EPYC).", "RPBE single point, 2 runs (26 atoms): 18 s (64 k-points) and 22 s (3×3×3 k-mesh, spin-polarised) on 4 vCPUs (AMD EPYC).", "RPBE relaxation (26 atoms, 3×3×3 k-mesh, 7 steps): 26 s on 4 vCPUs (AMD EPYC).", "RPBE single point with band energies (26 atoms, 3×3×3 k-mesh, bands at 52 k-points): 18 s on 16 vCPUs (AMD EPYC).", "RPBE single point with band energies (26 atoms, 3×3×3 k-mesh, bands at 5 k-points): 12 s on 4 vCPUs (AMD EPYC).", "Together these used 11 vCPU-minutes."]}}